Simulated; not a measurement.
{"formula": "Ca2BiPdO6", "space_group": "P2_1/c", "property": "relaxed structure and formation energy", "method": {"name": "r²SCAN", "program": "dft", "known_error": "On oxides and halides in our tests, it missed measured formation enthalpies by 0.07 eV per atom and volumes by 1% on average. Its competing phases and elements may have used one too. Put on one zero, their energies agreed within 0.13 meV per atom in nine of ten, but about one magnetic run in fifty ended in another state."}, "notes": ["A learned potential took the relaxation's first steps, and DFT finished it. No distortion of lower symmetry was looked for, except any that an order of spins or orbitals brings, so the crystal may be unstable against one.", "The values with spin–orbit coupling rest on a further run, with no atom moved. All the others leave it out. In our tests on four compounds of Pb, formation energies lay 0.12 eV per atom below measured enthalpies on average without the coupling, and 0.03 below with it.", "The hull is built from a list of measured and predicted phases of these elements, in the same method. Most of those were relaxed by a learned potential and then loosely by DFT, which in a few left the potential's cell as it was.", "In our tests the cohesive energies of 22 transition metals missed by 0.4 eV per atom on average, and a compound carries its elements' errors in proportion.", "Without spin–orbit coupling, which lowers free atoms of Tl, Pb, Bi and Po, the cohesive energy is too high.", "The states at the Fermi level are averaged over about 0.1 eV.", "A label such as O1 counts that element's sites, in the structure's order.", "Our list of phases has no other structure of this formula, so none was compared."], "structure": {"cell": {"a": 5.558, "b": 5.783, "c": 9.622, "beta": 124.31}, "sites": [["Ca", "4e", 0.2711, 0.0615, 0.7523], ["Bi", "2a", 0, 0, 0], ["Pd", "2d", 0.5, 0, 0.5], ["O", "4e", 0.1456, 0.0463, 0.2595], ["O", "4e", 0.263, 0.6939, 0.0594], ["O", "4e", 0.371, 0.2052, 0.0576]], "relaxed_in": "r²SCAN", "before_relaxation": {"source": "a calculated one from the Alexandria database", "space_group": "P2_1/c", "cell": {"a": 5.643, "b": 5.864, "c": 9.756, "beta": 124.33}, "sites": [["Ca", "4e", 0.272, 0.0617, 0.7523], ["Bi", "2a", 0, 0, 0], ["Pd", "2d", 0.5, 0, 0.5], ["O", "4e", 0.1418, 0.0517, 0.2615], ["O", "4e", 0.2678, 0.693, 0.0626], ["O", "4e", 0.3761, 0.2062, 0.0613]]}}, "values": {"formation_energy_eV_per_atom": -1.809, "energy_above_hull_meV_per_atom": 45, "cohesive_energy_eV_per_atom": 4.57, "band_gap_eV": 0.0, "states_at_fermi_level_per_eV_per_atom": 0.23, "unenhanced_sommerfeld_coefficient_mJ_per_K2_per_mol_of_atoms": 0.54, "density_g_per_cm3": 6.39, "volume_Å3_per_atom": 12.77, "magnetic_order": "none", "formation_energy_with_spin_orbit_eV_per_atom": -1.764, "band_gap_with_spin_orbit_eV": 0.0, "states_at_fermi_level_with_spin_orbit_per_eV_per_atom": 0.23, "dimensions_of_bonding": 3, "is_polar": false, "nearest_neighbours_Å": {"Pd–O": 2.04, "Bi–O": 2.16, "Ca–O": 2.34}, "neighbours": {"Ca": "8 O at 2.34 to 2.89 Å [1 more O at 3.37 Å]", "Bi": "6 O at 2.16 Å [BiO₆ octahedron]", "Pd": "6 O at 2.04 Å [PdO₆ octahedron, angles 86 to 94°]", "O1": "1 Pd at 2.04 Å, 1 Bi at 2.16 Å and 2 Ca at 2.34 and 2.39 Å", "O2": "1 Pd at 2.04 Å, 1 Bi at 2.16 Å and 3 Ca (1 at 2.35, 1 at 2.59 and 1 at 2.89 Å)", "O3": "1 Pd at 2.04 Å, 1 Bi at 2.16 Å and 3 Ca (1 at 2.36, 1 at 2.61 and 1 at 2.79 Å)"}, "shortest_distances_of_other_pairs_Å": {"Ca–Pd": 3.21, "Ca–Bi": 3.24, "Ca–Ca": 3.87, "Bi–Pd": 3.97}, "lowest_mixture_of_other_formulas": [{"formula": "CaBiO3", "space_group": "R3", "share_of_atoms": 0.5, "formation_energy_eV_per_atom": -2.016, "structure_is_from": "OQMD"}, {"formula": "CaPdO3", "space_group": "P2_1/m", "share_of_atoms": 0.5, "formation_energy_eV_per_atom": -1.692, "structure_is_by_analogy": true}], "energy_above_that_mixture_meV_per_atom": 45}, "notes_on_the_results": {"notes": ["Through its 8 O, Ca shares faces with 1 Bi and 1 Pd, edges with 4 Ca, 2 Bi and 2 Pd, and corners with 6 Ca, 1 Bi and 1 Pd. Through its 6 O, Bi shares faces with 2 Ca, edges with 4 Ca, and corners with 2 Ca and 6 Pd. Through its 6 O, Pd shares faces with 2 Ca, edges with 4 Ca, and corners with 2 Ca and 6 Bi.", "The formation energy is relative to fcc Ca, rhombohedral Bi, fcc Pd (ferromagnetic in r²SCAN, unlike the real metal; the moments lower that metal by about 10 meV per Pd atom) and O₂ molecules.", "No lower state came from starting with parallel or opposed spins. The first, coarse run had moments, which died in the relaxation.", "Its electrons could fill whole bands, but these overlap the next by at least 1.04 eV."]}, "run_times": {"relaxation_and_ground_state": ["The learned potential PET-MAD, first guess at the structure, which DFT may not use (20 atoms): 12 s on 4 vCPUs (Intel Xeon).", "r²SCAN single point, 3 runs (20 atoms): from 16 s (96 k-points, light settings) to 24 s (108 k-points, light settings) on 4 vCPUs (AMD EPYC), summing to 60 s.", "r²SCAN single point, 9 runs: from 10 s (20 atoms, 96 k-points, spin-polarised, light settings) to 34 s (40 atoms, 48 k-points, spin-polarised, light settings) on 16 vCPUs (AMD EPYC), summing to 2.8 min.", "r²SCAN relaxation, 2 runs (20 atoms, 150 k-points, spin-polarised, 5 steps): 23 to 32 s each on 16 vCPUs (AMD EPYC).", "r²SCAN single point with band energies (20 atoms, 200 k-points, bands at 226 k-points): 27 s on 16 vCPUs (AMD EPYC).", "r²SCAN single point with density of states (20 atoms, 72 k-points, 576-point k-mesh for the density of states): 17 s on 16 vCPUs (AMD EPYC).", "r²SCAN+SOC single point with density of states (20 atoms, 72 k-points, 576-point k-mesh for the density of states): 65 s on 16 vCPUs (AMD EPYC).", "Together these used 94 vCPU-minutes."]}}